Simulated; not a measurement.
{"property": "how strain changes a hop's barrier", "host": "α-Al2O3", "formula": "Al2O3", "defect": "an interstitial Mg", "symbol": "Mg_i", "method": "Plane-wave PAW DFT, in a supercell of 190 sites with one k-point away from Γ, Gaussian smearing of 0.01 eV and no symmetry, at 0 K and without vibrations, dispersion or spin–orbit coupling. The starts are the lowest form and the highest saddle of the lowest path for long-range travel that a search with elastic bands had found in r²SCAN, without strain and with an older build. r²SCAN relaxed the atoms to 0.005 eV/Å without strain, and to 0.01 at each strain of the series. The saddle, to twice those forces, came from a minimum-mode search that tested its curvature and order once but not its ends, and was mostly followed by relaxations across that mode and our own Newton steps along it. HSE06 and PBEsol each moved the atoms again, without strain. Each method has its own lattice and elastic constants, and its cutoff's middle is 570 eV in r²SCAN, 510 eV in HSE06 and 510 eV in PBEsol. Each relaxed cell was searched for lower electronic states. A strained one starts from the unstrained structure and magnetic order, so another form may come lower under strain. Dipoles come from the stress less the perfect supercell's, averaged over the defect's own symmetry. Charged formation energies have Kumagai and Oba's correction, with r²SCAN's static permittivity and its slope in the strain. Their dipoles take the band edge's own slope, in place of the program's estimated offset. A barrier is a plain difference of energies.", "known_error": "This kind missed its check against measurements. The main methods missed five measured migration volumes, all small, by 93% of their mean size on average. Only one was in a host with a gap, germanium, where r²SCAN has the right sign but over twice the size. No saddle's anisotropy was checked. A migration volume can depend on the supercell's size, mostly in oxides and Ge. In r²SCAN a larger supercell changed 13 of 77 migration volumes by over 10% and 0.5 Å³, with a median of 19% among those. Ten of them were among the 32 in oxides, and two among the five in Ge.", "definitions": "Strain and stress are positive in tension. The conventional cell's a lies along x and its b in the plane of x and y, and tensors are listed as xx, yy, zz, yz, xz and xy. The elastic dipole is minus the formation energy's slope in the strain, with the atoms' chemical potentials fixed. The relaxation volume is that energy's slope in the pressure, where 1 Å³ is 6.24 meV/GPa. It's the crystal's change of volume at a fixed number of sites. An atom's listed neighbours are only its nearest, and may leave out bonds that are over about a tenth longer. A charged defect's values depend on where its electrons go, and have the Fermi level tied to the valence band's top unless they name the conduction band. Where a strain splits either edge, dipoles and slopes take its mean. The barrier is the saddle's energy over the lowest form's, which needn't lie beside it, and leaves out the defect's formation. The migration dipole is the saddle's less the mean over the lowest form's orientations, and a positive migration volume means that pressure raises the barrier. Under biaxial strain the crystal is a film on the named plane with a free face, and under uniaxial stress a bar along the named direction with free sides, both by linear elasticity. Slopes are for the printed orientation under each equivalent plane or direction. The series takes at each sign the one that lowers the energy most, as if the defect could turn, and does so for the form and the saddle separately, so it gives the easiest copy of this hop, which needn't be enough for long-range travel. The barrier's slopes hold only while a strain splits the lowest form's orientations by less than kT.", "notes": ["This charge needn't be the stable one at a given Fermi level.", "The series changes the barrier by more than the margin at which the search met another path's top. No such rival was strained, so at the larger strains this needn't be the barrier to travel."], "host_crystal": {"space_group": "R-3c", "a_b_c_Å": {"r²SCAN": [4.759, 4.759, 12.996], "HSE06": [4.753, 4.753, 12.98], "PBEsol": [4.774, 4.774, 13.014]}, "volume_per_atom_Å3": {"r²SCAN": 8.5, "HSE06": 8.46, "PBEsol": 8.56}, "bulk_modulus_GPa": {"r²SCAN": 255, "HSE06": 258, "PBEsol": 242}, "elastic_constants_in_r²SCAN_GPa": {"C11": 499, "C12": 162, "C13": 119, "C14": 22, "C24": -22, "C33": 503, "C44": 150, "C56": 22, "C66": 168}, "band_gap_eV": {"r²SCAN": 7.15, "HSE06": 8.17, "PBEsol": 6.04}, "gap_under_pressure_meV_per_GPa": {"r²SCAN": 49.6, "HSE06": 51.3, "PBEsol": 49.4}}, "lowest_form": {"charge": 2, "net_spin_μB": 0, "structure_in_r²SCAN": {"point_group_within_0.1_Å": "-3", "in_words": "One Mg lies between the sites, with 6 O at 1.95 Å and 2 Al at 2.28 Å. The host's other largest moves are Al by 0.35 Å and Al by 0.35 Å.", "nearest_atoms_Å": ["Mg 0.00 0.00 0.00", "O -0.85 1.35 1.12", "O 0.74 1.41 -1.12", "O -1.59 -0.07 -1.12", "O -0.74 -1.41 1.12", "O 1.59 0.07 1.12", "O 0.85 -1.35 -1.12", "Al 0.00 0.00 2.28", "Al 0.00 0.00 -2.28"]}, "Bader_charges_and_volumes_in_r²SCAN": "Mg +1.71 e and 3.7 Å³; the perfect host's Al +2.60 e and 3.1 Å³; the perfect host's O -1.73 e and 12.1 Å³", "elastic_dipole_eV": {"r²SCAN": [6.1, 6.1, 40.3, 0.0, 0.0, 0.0], "HSE06": [5.9, 5.9, 39.8, 0.0, 0.0, 0.0], "PBEsol": [6.1, 6.1, 39.4, 0.0, 0.0, 0.0]}, "relaxation_volume_Å3": {"r²SCAN": 11.5, "HSE06": 11.2, "PBEsol": 11.9}, "relaxation_volume_with_the_Fermi_level_at_the_conduction_band_Å3": {"r²SCAN": 27.4, "HSE06": 27.6, "PBEsol": 27.8}}, "saddle": {"charge": 2, "net_spin_μB": 0, "structure_in_r²SCAN": {"point_group_within_0.1_Å": "1", "in_words": "One Mg lies between the sites, with 3 O at 1.75 to 1.85 Å and 1 O at 2.22 Å. One Al lies between the sites, with 6 O at 1.78 to 2.12 Å, 1 Al at 2.43 Å and 1 Mg at 2.57 Å. One Al lies between the sites, with 6 O at 1.79 to 2.02 Å, 1 Al at 2.36 Å and 1 Mg at 2.54 Å. A site of Al, which in the perfect crystal has 6 neighbours at a mean 1.91 Å, is empty, with 1 O at 1.78 Å, 4 O at 1.95 to 2.12 Å and 1 O at 2.33 Å from its middle. A site of Al, which in the perfect crystal has 6 neighbours at a mean 1.91 Å, is empty, with 6 O at 1.84 to 2.27 Å from its middle. The host's other largest moves are O by 0.41 Å, Al by 0.32 Å and O by 0.32 Å.", "nearest_atoms_Å": ["Al 1.25 0.61 2.06", "Mg 0.06 0.47 -0.17", "Al -1.27 -0.89 -1.92", "O -0.45 0.60 1.49", "O 0.42 -0.81 -1.36", "O -1.99 -2.31 -1.15", "O -1.96 0.59 -1.08", "O 1.91 2.06 1.19", "O 2.04 -0.76 1.16", "O 0.41 1.94 -1.24", "O 2.72 0.66 3.23", "O -2.73 -0.85 -3.15", "O 0.51 -0.76 3.29", "O -0.43 -2.13 -3.24", "O 0.40 1.94 3.33", "O -0.43 -2.03 1.20", "O 2.66 0.58 -1.20", "O -0.51 0.58 -3.24", "O -2.75 -0.77 1.23", "Al 1.17 0.60 4.43"]}, "Bader_charges_and_volumes_in_r²SCAN": "Mg +1.74 e and 4.4 Å³; Al +2.58 e and 3.0 Å³; Al +2.58 e and 2.9 Å³", "elastic_dipole_eV": {"r²SCAN": [15.1, 14.1, 70.2, 5.4, 0.4, 2.1], "HSE06": [15.0, 14.0, 70.2, 5.3, 0.4, 2.1], "PBEsol": [14.4, 13.8, 67.3, 4.7, 0.4, 1.9]}, "relaxation_volume_Å3": {"r²SCAN": 21.6, "HSE06": 21.4, "PBEsol": 22.0}, "relaxation_volume_with_the_Fermi_level_at_the_conduction_band_Å3": {"r²SCAN": 37.5, "HSE06": 37.8, "PBEsol": 37.8}}, "hop": {"largest_moves_between_its_ends": "Mg by (-2.0, -1.2, 0.2) Å", "barrier_eV": {"r²SCAN": 2.79, "HSE06": 2.69, "PBEsol": 2.68}, "migration_dipole_eV": {"r²SCAN": [9.1, 8.2, 30.1, 5.4, 0.4, 2.1], "HSE06": [9.3, 8.3, 30.6, 5.3, 0.4, 2.1], "PBEsol": [8.5, 7.9, 28.0, 4.7, 0.4, 1.9]}, "migration_volume_Å3": {"r²SCAN": 10.2, "HSE06": 10.3, "PBEsol": 10.1}, "slopes_of_the_barrier": {"meV_per_%_of_biaxial_strain": {"(0 0 1)": {"r²SCAN": -31, "HSE06": -28, "PBEsol": -23}}, "meV_per_%_of_strain_under_uniaxial_stress": {"[1 0 0]": {"r²SCAN": -7, "HSE06": -7, "PBEsol": -4}, "[0 1 0]": {"r²SCAN": 10, "HSE06": 11, "PBEsol": 11}, "[1 1 0]": {"r²SCAN": -36, "HSE06": -34, "PBEsol": -31}}}, "classical_rates_with_an_assumed_prefactor_of_1e13_per_s": {"at_400_°C": {"log10_of_hops_per_s": {"r²SCAN": -7.9, "HSE06": -7.1, "PBEsol": -7.0}, "factor_at_1_GPa_of_pressure": {"r²SCAN": 0.33, "HSE06": 0.33, "PBEsol": 0.34}, "range_of_the_methods_in_decades": 0.8}, "at_1000_°C": {"log10_of_hops_per_s": {"r²SCAN": 2.0, "HSE06": 2.4, "PBEsol": 2.4}, "factor_at_1_GPa_of_pressure": {"r²SCAN": 0.56, "HSE06": 0.56, "PBEsol": 0.56}, "range_of_the_methods_in_decades": 0.4}}}, "agreement_of_the_methods": "Each of the defect's volumes and slopes has 3 methods. Of the 8 that aren't close to zero, they agree on every sign, and their range is a median 4% of the largest size.", "series_in_r²SCAN": {"hydrostatic_pressure": {"volume_change_%": [-1.5, 0.0, 1.5], "pressure_GPa": [3.96, 0.0, -3.71], "lowest_form": {"mean_distance_from_Mg_to_its_6_nearest_O_Å": [1.938, 1.946, 1.954]}, "saddle": {"mean_distance_from_Mg_to_its_3_nearest_O_Å": [1.786, 1.794, 1.803]}, "barrier_eV": [3.028, 2.785, 2.541]}, "biaxial_strain_on_(0 0 1)": {"strain_%": [-2.0, -1.0, 0.0, 1.0, 2.0], "stress_GPa": [-12.97, -6.27, 0.0, 5.85, 11.31], "volume_change_per_unit_strain": 1.53, "lowest_form": {"mean_distance_from_Mg_to_its_6_nearest_O_Å": [1.927, 1.937, 1.946, 1.955, 1.965]}, "saddle": {"mean_distance_from_Mg_to_its_3_nearest_O_Å": [1.794, 1.793, 1.794, 1.796, 1.799]}, "barrier_eV": [2.803, 2.805, 2.785, 2.744, 2.682]}, "uniaxial_stress_along_[1 0 0]_unless_another_is_named": {"strain_%": [-1.0, 0.0, 1.0], "stress_GPa": [-4.31, 0.0, 4.23], "volume_change_per_unit_strain": 0.54, "lowest_form": {"mean_distance_from_Mg_to_its_6_nearest_O_Å": [1.943, 1.946, 1.949]}, "saddle": {"direction": ["[0 1 0]", null, "[1 1 0]"], "mean_distance_from_Mg_to_its_3_nearest_O_Å": [1.793, 1.794, 1.794]}, "barrier_eV": [2.772, 2.785, 2.744]}}, "run_times": ["r²SCAN relaxation and search for lower states of the perfect supercell, in the DFT code (190 atoms): 118 s on 8 vCPUs (AMD EPYC).", "r²SCAN relaxation and search for lower states, in the DFT code (191 atoms): 161 s on 8 vCPUs (AMD EPYC).", "r²SCAN relaxations and searches for lower states under strain of the perfect supercell, in the DFT code, 5 runs (190 atoms): 191 to 291 s each on 8 vCPUs (AMD EPYC).", "r²SCAN relaxations and searches for lower states under strain, in the DFT code (191 atoms): 1,364 s on 8 vCPUs (AMD EPYC).", "r²SCAN saddle search and search for lower states, in the DFT code (191 atoms): 513 s on 8 vCPUs (AMD EPYC).", "r²SCAN saddle searches and searches for lower states under strain, in the DFT code (191 atoms): 943 s on 8 vCPUs (AMD EPYC).", "HSE06 relaxation and search for lower states of the perfect supercell, in the DFT code (190 atoms): 35 s on one H200.", "HSE06 relaxation and search for lower states, in the DFT code (191 atoms): 29 s on one H200.", "HSE06 saddle search and search for lower states, in the DFT code (191 atoms): 31 s on one H200.", "PBEsol relaxation and search for lower states of the perfect supercell, in the DFT code (190 atoms): 55 s on 8 vCPUs (AMD EPYC).", "PBEsol relaxation and search for lower states, in the DFT code (191 atoms): 98 s on 8 vCPUs (AMD EPYC).", "PBEsol saddle search and search for lower states, in the DFT code (191 atoms): 74 s on 8 vCPUs (AMD EPYC)."]}